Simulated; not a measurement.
{"formula": "MnPd5Au6", "space_group": "Cmmm", "property": "Bader charges", "method": {"name": "r²SCAN, with Bader's analysis of the density", "program": "our DFT code", "known_error": "In our tests on over 100 crystals, our DFT code's and VASP's mean charges of an element differed by 0.01 e in the median, and by about 0.3 e at most, in perchlorates, where our DFT code's match a calculation with all the electrons."}, "notes": ["Sites are numbered by element in the order of the structure's list, and are given only where an element's atoms differ by 0.05 e or more.", "A Bader charge is not an oxidation state: in a salt it's usually smaller, and in an alloy it also counts how the atoms share the space.", "Our own script averages the atoms' charges, and gives any maximum of the density on a bond between two like atoms of a non-metal or metalloid to those atoms.", "Electrons between the atoms, as in an electride, count as an atom's unless the density has a maximum there.", "The values leave out spin–orbit coupling.", "The remaining notes are on the crystal's structure and ground state.", "r²SCAN can give a metal moments that are too large, or that the real one lacks, and can choose the wrong order."], "caution": "The crystal's structure or ground state is in some doubt; see the notes after the results.", "values": {"mean_charges_e": {"Mn": 1.09, "Pd": 0.01, "Au": -0.19}, "charges_of_unlike_sites_e": {"Pd1": 0.05, "Pd2": -0.06, "Pd3": 0.05, "Au1": -0.23, "Au2": -0.17}, "mean_basin_volumes_Å3": {"Mn": 10.8, "Pd": 15.4, "Au": 17.7}}, "structure": {"cell": {"a": 4.044, "b": 12.093, "c": 7.931}, "sites": [["Mn", "2a", 0, 0, 0], ["Pd", "2d", 0, 0, 0.5], ["Pd", "4i", 0, 0.3374, 0], ["Pd", "4j", 0, 0.3337, 0.5], ["Au", "4l", 0, 0.5, 0.2502], ["Au", "8n", 0, 0.1668, 0.2491]], "relaxed_in": "r²SCAN", "starting_structure": "a calculated one from the Alexandria database"}, "ground_state": {"method": "r²SCAN", "program": "our DFT code", "energy_above_hull_meV_per_atom": 9, "magnetic_order": "ferromagnetic", "kind_of_order_is_decided_in_this_method": false}, "notes_on_the_results": {"notes": ["The remaining notes are on the crystal's structure and ground state.", "The magnetic order is undecided, since the lowest states are too close to rank with confidence."]}, "run_times": {"this_property": ["Our DFT code, r²SCAN single point with Bader charges (12 atoms, 432 k-points, spin-polarised): 51 s on 16 vCPUs (AMD EPYC)."]}}